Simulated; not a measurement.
{"formula": "Sr4ZrN4", "space_group": "P-1", "property": "effective masses", "method": {"name": "r²SCAN without spin–orbit coupling or phonons, as the bare bands' conductivity masses, averaged over each edge's carriers at 300 K", "program": "The DFT code and BoltzTraP2 26.3.1", "known_error": "In our tests against HSE06 with spin–orbit coupling, r²SCAN's mean masses were 8% off for the electrons of 12 semiconductors and 13% off for the holes of nine, which were mostly too light."}, "notes": ["A carrier's mass is the harmonic mean over directions.", "The distance to the next band is the least at one k-point, among the states within 0.1 eV of the edge.", "Coordinates of k are in the reciprocal axes of the conventional cell.", "The remaining notes are on the crystal's structure and ground state.", "The gap in r²SCAN is typically 20 to 30% too narrow, by our tests."], "structure": {"cell": {"a": 6.48, "b": 6.47, "c": 9.686, "alpha": 79.84, "beta": 71.52, "gamma": 67.68}, "sites": [["Sr", "2i", 0.0199, 0.2693, 0.4283], ["Sr", "2i", 0.0934, 0.7552, 0.1794], ["Sr", "2i", 0.2624, 0.2518, 0.0181], ["Sr", "2i", 0.4546, 0.2338, 0.6059], ["Zr", "2i", 0.3481, 0.7156, 0.7595], ["N", "2i", 0.1391, 0.516, 0.804], ["N", "2i", 0.2037, 0.9718, 0.6159], ["N", "2i", 0.3235, 0.4826, 0.3692], ["N", "2i", 0.3399, 0.8691, 0.9347]], "relaxed_in": "r²SCAN", "starting_structure": "a calculated one from the Materials Project"}, "values": {"electron_mass_mₑ": 0.41, "electron_masses_by_direction_mₑ": {"at 29° from the normal to the ac plane": 0.34, "at 26° from [10−1]": 0.42, "at 7° from [111]": 0.53}, "electron_density_of_states_mass_mₑ": 0.41, "effective_density_of_conduction_states_at_300_K_per_cm3": 6.6e+18, "conduction_bottom_at": "Γ", "distance_to_the_next_conduction_band_eV": 0.73, "hole_mass_mₑ": 2.2, "hole_masses_by_direction_mₑ": {"at 11° from [110]": 1.7, "at 9° from [1−10]": 2.0, "at 7° from c": 3.7}, "hole_density_of_states_mass_mₑ": 2.8, "effective_density_of_valence_states_at_300_K_per_cm3": 1.2e+20, "valence_top_at": "zone-boundary point k = (0.5, 0.5, 0)", "distance_to_the_next_valence_band_eV": 0.09}, "ground_state": {"method": "r²SCAN", "program": "dft", "energy_above_hull_meV_per_atom": 0, "magnetic_order": "none"}, "run_times": {"this_property": ["r²SCAN single point with band energies, 5 runs (18 atoms, 32 k-points): from 14 s to 35 s (both of those: bands at 320 k-points) on 16 vCPUs (AMD EPYC), summing to 2.0 min.", "BoltzTraP2, band interpolation and Boltzmann transport (18 atoms, 6 bands, 605 irreducible k-points): 8 s on 4 vCPUs (AMD EPYC).", "Together these used 32 vCPU-minutes."]}}